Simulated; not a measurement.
{"formula": "Ca6AsP2Br3", "space_group": "C2/m", "property": "refractive index and optical absorption", "method": {"name": "r²SCAN+rVV10 by independent particles, moved to HSE06's gap, without excitons, local fields, phonons or spin–orbit coupling", "program": "dft", "known_error": "In our tests on 54 crystals with direct gaps over 1.2 eV, it missed the refractive index measured below the gap by 3% on average, while Abbe numbers were about a quarter too high, and absorption near the edge was often only half the measured."}, "notes": ["The onsets share the error of HSE06's gap. In our tests on 150 semiconductors to which it gave 1 to 4 eV, HSE06 missed the measured gap by 0.3 eV on average, and was up to about 1 eV too narrow in ionic ones.", "Coordinates of k are in the reciprocal axes of the conventional cell.", "The remaining notes are on the crystal's structure and ground state.", "The gap in r²SCAN+rVV10 is typically 20 to 30% too narrow, by our tests."], "structure": {"cell": {"a": 7.335, "b": 12.704, "c": 7.38, "beta": 109.33}, "sites": [["Ca", "4i", 0.2694, 0, 0.793], ["Ca", "8j", 0.2381, 0.1692, 0.2068], ["As", "2a", 0, 0, 0], ["P", "4g", 0, 0.3334, 0], ["Br", "2d", 0, 0.5, 0.5], ["Br", "4h", 0, 0.1673, 0.5]], "relaxed_in": "r²SCAN+rVV10", "starting_structure": "a calculated one from the Alexandria database"}, "values": {"refractive_index_at_long_wavelengths": 2.32, "electronic_permittivity": 5.37, "refractive_index_at_589_nm": 2.55, "refractive_index_at_589_nm_by_polarisation": {"perpendicular to the ab plane": 2.47, "along b": 2.59, "along a": 2.59}, "birefringence_at_long_wavelengths": 0.042, "birefringence_at_589_nm": 0.118, "abbe_number": null, "onset_of_direct_absorption_at_1_per_μm_eV": 2.53, "onset_above_band_gap_eV": 0.29, "onset_of_direct_absorption_at_10_per_μm_eV": 2.82, "direct_absorption_at_589_nm_per_μm": 0, "efficiency_of_an_ideal_solar_cell_0.5_μm_thick_by_direct_absorption_percent": 10.1}, "ground_state": {"method": "r²SCAN+rVV10", "program": "dft", "energy_above_hull_meV_per_atom": 4, "magnetic_order": "none"}, "notes_on_the_results": {"notes": ["Every transition is moved up by 0.45 eV, which makes the least direct gap 2.53 eV, as in HSE06. The band gap in HSE06 is 2.24 eV, and without phonons nothing is absorbed between the two.", "The transition across r²SCAN+rVV10's least direct gap, at the zone-boundary point k = (0, 1, 0), is allowed: its Kane energy 2|p|²/m is 1.01 eV, as a mean over polarisations. That is summed over the 2 transitions within about 0.03 eV of the lowest.", "Some polarisation reaches 1 per μm at 2.53 eV, and at 2.76 eV all of them do, a spread of 0.23 eV. The first polarisation lies along a and the last perpendicular to the ab plane, 89° apart.", "Up to 10 eV, the mean ε₂, smoothed by 0.1 eV, has 5 peaks, of which the lowest in energy and the most prominent are 4.3 at 3.4 eV, 7.3 at 4.5 eV, 6.3 at 6.9 eV and 4.6 at 8.2 eV.", "The mean index rises by 0.3911 from 656 to 486 nm, for an Abbe number of 4.0, which doesn't count, since the crystal absorbs at or near those wavelengths.", "Sunlight (AM1.5G) offers 10.0 mA/cm² above the band gap of 2.24 eV, of which a film 500 nm thick on a mirror, with no reflection at its front, absorbs 5.7 by direct transitions. With only the radiative loss of a perfect absorber with that gap, a film's efficiency would be 10.1%."]}, "run_times": {"this_property": ["HSE06 single point with band energies (12 atoms, 3×3×3 k-mesh, bands at 6 k-points): 27 s on 16 vCPUs (Intel Xeon).", "r²SCAN+rVV10 single point with independent-particle optics (12 atoms, 60 k-points, 30-point k-mesh for the optics, 142 bands, k·p interpolation between the k-points): 2.4 min on 4 vCPUs (Intel Xeon).", "r²SCAN+rVV10 single point with independent-particle optics (12 atoms, 60 k-points, 1 k-point for the optics, 52 empty bands): 55 s on 4 vCPUs (Intel Xeon).", "Together these used 21 vCPU-minutes."]}}